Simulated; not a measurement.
{"formula": "Ag6TaVSe8", "space_group": "P-4m2", "property": "relaxed structure and formation energy", "method": {"name": "r²SCAN+rVV10", "program": "dft"}, "notes": ["A learned potential took the relaxation's first steps, and DFT finished it. No distortion of lower symmetry was looked for, except any that an order of spins or orbitals brings, so the crystal may be unstable against one.", "The values with spin–orbit coupling rest on a further run, with no atom moved. All the others leave it out.", "The hull is built from a list of measured and predicted phases of these elements, in the same method. Most of those were relaxed by a learned potential and then loosely by DFT, which in a few left the potential's cell as it was.", "In our tests the cohesive energies of 22 transition metals missed by 0.4 eV per atom on average, and a compound carries its elements' errors in proportion.", "A label such as Ag1 counts that element's sites, in the structure's order.", "The formation energy is relative to fcc Ag, bcc Ta, bcc V and trigonal Se.", "Our list of phases has no other structure of this formula, so none was compared.", "r²SCAN+rVV10 puts Cu's and Ag's filled d levels too high, so such a compound's gap is typically 0.6 to 1.1 eV too narrow, and can close."], "caution": "Some of these results are doubtful; see the notes after them.", "values": {"formation_energy_eV_per_atom": -0.378, "energy_above_hull_meV_per_atom": 44, "cohesive_energy_eV_per_atom": 3.75, "band_gap_eV": 0.89, "density_g_per_cm3": 5.48, "volume_Å3_per_atom": 28.63, "magnetic_order": "none", "formation_energy_with_spin_orbit_eV_per_atom": -0.377, "band_gap_with_spin_orbit_eV": 0.87, "dimensions_of_bonding": 3, "is_polar": false, "nearest_neighbours_Å": {"V–Se": 2.39, "Ta–Se": 2.48, "Ag–Se": 2.57}, "neighbours": {"Ag1": "4 Se at 2.57 Å and 2 V at 3.06 Å [AgSe₄ tetrahedron, angles 98 to 115°]", "Ag2": "4 Se at 2.60 Å and 2 Ta at 3.06 Å [AgSe₄ tetrahedron, angles 102 to 113°]", "Ag3": "4 Se (2 at 2.57 and 2 at 2.60 Å), 1 V at 3.04 Å and 1 Ta at 3.07 Å [AgSe₄ tetrahedron, angles 99 to 114°]", "Ta": "4 Se at 2.48 Å and 6 Ag (2 at 3.06 and 4 at 3.07 Å) [TaSe₄ tetrahedron]", "V": "4 Se at 2.39 Å and 6 Ag (4 at 3.04 and 2 at 3.06 Å) [VSe₄ tetrahedron]", "Se1": "1 V at 2.39 Å and 3 Ag at 2.57 Å", "Se2": "1 Ta at 2.48 Å and 3 Ag at 2.60 Å"}, "lowest_mixture_of_other_formulas": [{"formula": "Ag2Se", "space_group": "P2_12_12_1", "share_of_atoms": 0.537, "formation_energy_eV_per_atom": -0.125, "structure_is_from": "the Materials Project"}, {"formula": "TaSe3", "space_group": "P2_1/m", "share_of_atoms": 0.25, "formation_energy_eV_per_atom": -0.762, "structure_is_from": "the Materials Project"}, {"formula": "V5Se8", "space_group": "C2/m", "share_of_atoms": 0.163, "formation_energy_eV_per_atom": -0.987, "structure_is_from": "the Materials Project"}, {"formula": "AgSe2", "space_group": "Pa-3", "share_of_atoms": 0.05, "formation_energy_eV_per_atom": -0.088, "structure_is_by_analogy": true}], "energy_above_that_mixture_meV_per_atom": 44}, "structure": {"cell": {"a": 8.651, "c": 6.121}, "sites": [["Ag", "1a", 0, 0, 0], ["Ag", "1b", 0.5, 0.5, 0], ["Ag", "4i", 0.2489, 0.2489, 0.5], ["Ta", "1c", 0.5, 0.5, 0.5], ["V", "1d", 0, 0, 0.5], ["Se", "4j", 0.2249, 0, 0.2743], ["Se", "4k", 0.2661, 0.5, 0.2669]], "relaxed_in": "r²SCAN+rVV10", "before_relaxation": {"source": "a guess, made by putting other elements into another crystal's structure, and relaxing or resizing it with learned potentials", "space_group": "P-4m2", "cell": {"a": 8.728, "c": 6.18}, "sites": [["Ag", "1a", 0, 0, 0], ["Ag", "1b", 0.5, 0.5, 0], ["Ag", "4i", 0.2493, 0.2493, 0.5], ["Ta", "1c", 0.5, 0.5, 0.5], ["V", "1d", 0, 0, 0.5], ["Se", "4j", 0.222, 0, 0.2771], ["Se", "4k", 0.2688, 0.5, 0.2694]]}}, "notes_on_the_results": {"notes": ["Through its 4 Se, Ag1 shares edges with 2 V, and corners with 8 Ag (Ag–Se–Ag 114°). Through its 4 Se, Ag2 shares edges with 2 Ta, and corners with 8 Ag (Ag–Se–Ag 113°). Through its 4 Se, Ag3 shares edges with 1 Ta and 1 V, and corners with 8 Ag (Ag–Se–Ag 113 to 114°). Through its 4 Se, Ta shares edges with 6 Ag. Through its 4 Se, V shares edges with 6 Ag.", "The relaxed crystal is itself among the listed phases, one built by analogy with a form of Cu₆TaVSe₈.", "No lower state came from starting with parallel spins.", "Whether the band gap is direct is left open, since the calculated cell is nearly 8 copies of a smaller one, whose bands it folds together."], "on_the_method": {"known_error": "On compounds with a large volume per atom in our tests, it missed measured formation enthalpies by 0.06 eV per atom and volumes by 1.7% on average. Its competing phases and elements may have used any of our builds. Put on one zero, their energies agreed within 0.13 meV per atom in nine of ten, but about one magnetic run in fifty ended in another state."}}, "run_times": {"relaxation_and_ground_state": ["The learned potential PET-OMat, first guess at the structure, which DFT may not use (16 atoms): 9 s on 4 vCPUs (AMD EPYC).", "r²SCAN+rVV10 single point, 6 runs (16 atoms): from 13 s (24 k-points, light settings) to 51 s (128 k-points) on 4 vCPUs (AMD EPYC), summing to 2.9 min.", "r²SCAN+rVV10 relaxation (16 atoms, 54 k-points, 5 steps): 20 s on 16 vCPUs (AMD EPYC).", "r²SCAN+rVV10 single point with band energies, 2 runs (16 atoms, 54 k-points): 16 s (bands at 29 k-points) and 24 s (bands at 58 k-points) on 16 vCPUs (AMD EPYC).", "r²SCAN+rVV10 single point with band energies (16 atoms, 54 k-points, bands at 7 k-points): 29 s on 4 vCPUs (AMD EPYC).", "r²SCAN+rVV10+SOC single point with band energies (16 atoms, 24 k-points, bands at 10 k-points): 22 s on 16 vCPUs (AMD EPYC).", "Together these used 36 vCPU-minutes."]}}